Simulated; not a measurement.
{"material": "Pmmn Cu₃Sn(100) on Fm-3m PtSn₂(111)", "family": "joints between two conductors", "design": {"substrate": "PtSn2", "film": "Cu3Sn", "fit": 1}, "method": "One abrupt interface between two stoichiometric slabs in vacuum, at 0 K, with the film strained to the substrate. Indices are on the axes of each space group's standard setting. Each crystal was relaxed beforehand in r²SCAN+rVV10 in VASP. The learned potential PET-MAD ranked its faces and endings, and with D3 chose the arrangement, and but for magnetic metals and some other magnets set the film's thinning and inner displacements and each slab's far face, which DFT holds as they are. r²SCAN+rVV10 in our DFT code (PAW, 480 eV, dipole correction) relaxed up to 6 Å on each side of the interface, and the same atoms of each slab alone, for up to three pairs of endings. The values are those of the pair with the highest work of separation less the cost of its two cuts, which is the potential's less what the bare slabs gain in DFT.", "check_against_measurements": {"summary": "The works were compared with published values for 30 pairs. The 6 pairs of solid elements, whose values rest on estimated surface energies, were 0.27 J/m² off (root mean square), but the 24 of a metal on a carbide, nitride or boride, mostly measured as liquid drops and then raised by 28% (the median by which the solid metals' calculated surface energies exceed their liquids' measured surface tensions), were 1.3 J/m² too high on average, and their differences hardly beat predicting none (1.15 against 1.26 J/m²). The work functions of 41 faces, nearly all of elements, were 0.31 eV off, and 0.11 eV too low on average. Works between other compounds, and the distance, are unchecked. About a fifth of the library was added after this comparison: most of its magnets, ordered alloys and semimetals, every crystal of over 24 atoms, and those with Pr, Nd or a noble gas.", "properties": {"work of separation": {"bar": "missed, with an error in a change of 1.18 J/m², against a bar of 0.45 and 1.44 for predicting no change", "least_change_taken_as_resolved": "1.45 J/m²"}, "contact potential": {"bar": "missed, with an error in a change of 0.41 eV, against a bar of 0.30 and 0.82 for predicting no change", "least_change_taken_as_resolved": "0.45 eV"}}}, "warnings": ["Nothing tests how far the two crystals would react in time, or whether this interface could be grown. Other faces, endings or oxygen contents can give very different values."], "substrate": {"formula": "PtSn2", "space_group": "Fm-3m", "lattice_lengths_A": [6.455, 6.455, 6.455], "face": "(111)", "cells_in_the_ending": 1, "outer_planes_before_relaxing": "Sn, Pt at 0.9 Å, Sn at 1.9 Å", "on_the_relaxed_bare_face": "each element's outermost atom lies at a depth of 0.0 Å for Sn and 1.1 Å for Pt", "bare_work_function_eV": 4.34}, "film": {"formula": "Cu3Sn", "space_group": "Pmmn", "lattice_lengths_A": [4.282, 5.459, 4.757], "face": "(100)", "cells_in_the_ending": 1, "outer_planes_before_relaxing": "Cu₃Sn, Cu₃Sn at 2.1 Å", "on_the_relaxed_bare_face": "each element's outermost atom lies at a depth of 0.0 Å for Sn and 0.3 Å for Cu", "note": "The lattice lengths are the unstrained crystal's, and the bare levels the strained film's.", "bare_work_function_eV": 4.66}, "fit": "3 cells of Cu₃Sn(100) on 4 of PtSn₂(111), with [001] along [10-1], in 72.2 Å² and 120 atoms; the film is strained by −3.5% and −4.0% in the plane and +4.5% along its normal", "values": {"work_of_separation_J_per_m2": 1.16, "shortest_distance_across_A": 2.57, "contact_potential_eV": 0.32}, "standard_errors": {}, "definitions": {"work_of_separation_J_per_m2": "The energy to part the interface into two relaxed slabs, with the film still strained.", "shortest_distance_across_A": "The shortest distance between an atom of the substrate and one of the film.", "contact_potential_eV": "The film's work function less the substrate's, on the bare faces that join."}, "search": ["the learned potential PET-MAD, with D3's dispersion, relaxed 32 placings, and has a work of separation of 1.44 J/m² for this one", "PtSn₂ ends, before relaxing and in one cell of its face, in Sn, Pt at 0.9 Å, Sn at 1.9 Å", "Cu₃Sn ends, before relaxing and in one cell of its face, in Cu₃Sn, Cu₃Sn at 2.1 Å"], "other_endings": [], "bonding": "shortest distance across 2.57 Å (Cu–Sn, the film's atom first); contacts within 1.17 times their covalent radii and 0.7 Å of both atoms' shortest: Cu–Sn 13.9 per nm² at 2.57–3.12 Å, Cu–Pt 4.2 per nm² at 2.83–2.98 Å, Sn–Sn 5.5 per nm² at 2.87–3.24 Å, Sn–Pt 1.4 per nm² at 2.99 Å", "structure": {"cell_A": [[4.564, 0.0, 0.0], [0.0, 15.811, 0.0], [0.0, 0.0, 40.32]], "symbols": "Sn Pt Sn Sn Pt Sn Sn Pt Sn Sn Pt Sn Sn Pt Sn Sn Pt Sn Sn Pt Sn Sn Pt Sn Sn Pt Sn Sn Pt Sn Sn Pt Sn Sn Pt Sn Sn Pt Sn Sn Pt Sn Sn Pt Sn Sn Pt Sn Cu Cu Cu Sn Cu Cu Cu Sn Cu Cu Cu Sn Cu Cu Cu Sn Cu Cu Cu Sn Cu Cu Cu Sn Cu Cu Cu Sn Cu Cu Cu Sn Cu Cu Cu Sn Cu Cu Cu Sn Cu Cu Cu Sn Cu Cu Cu Sn Cu Cu Cu Sn Cu Cu Cu Sn Cu Cu Cu Sn Cu Cu Cu Sn Cu Cu Cu Sn Cu Cu Cu Sn", "substrate_atoms": 48, "positions_from_the_learned_potential_A": [[4.56, 2.62, 6.68], [0.0, 15.8, 7.78], [2.28, 1.31, 8.56], [4.56, 15.81, 10.49], [2.28, 1.32, 11.41], [0.0, 2.64, 12.34], [2.28, 1.32, 14.2], [4.56, 2.62, 15.13], [4.56, 15.8, 16.09], [4.55, 2.63, 17.92], [4.51, 0.0, 18.87], [2.19, 1.47, 19.83], [2.28, 6.58, 6.68], [2.28, 3.94, 7.78], [0.0, 5.26, 8.56], [2.28, 3.95, 10.49], [0.0, 5.27, 11.41], [2.28, 6.59, 12.34], [0.0, 5.27, 14.2], [2.29, 6.59, 15.1], [2.28, 3.95, 16.02], [2.31, 6.62, 17.86], [2.32, 4.01, 18.74], [0.11, 5.33, 19.66], [4.56, 10.53, 6.68], [0.0, 7.9, 7.78], [2.28, 9.22, 8.56], [4.56, 7.9, 10.49], [2.28, 9.22, 11.41], [0.0, 10.54, 12.34], [2.28, 9.22, 14.2], [0.0, 10.55, 15.12], [0.01, 7.92, 16.01], [0.02, 10.52, 17.91], [0.01, 7.91, 18.74], [2.28, 9.16, 19.81], [2.28, 14.48, 6.68], [2.28, 11.85, 7.78], [0.0, 13.17, 8.56], [2.28, 11.86, 10.49], [0.0, 13.18, 11.41], [2.28, 14.49, 12.34], [0.0, 13.18, 14.2], [2.28, 14.5, 15.16], [2.29, 11.87, 16.07], [2.25, 14.5, 18.01], [2.32, 11.81, 18.81], [0.05, 13.05, 19.83], [2.4, 10.25, 33.29], [0.19, 8.93, 33.28], [0.19, 6.29, 33.28], [2.46, 7.61, 33.64], [4.01, 7.61, 31.14], [1.69, 8.88, 31.15], [1.69, 6.35, 31.15], [3.98, 10.25, 31.12], [2.36, 10.25, 28.93], [0.19, 8.94, 28.92], [0.2, 6.28, 28.92], [2.47, 7.61, 28.9], [4.05, 7.62, 26.66], [1.68, 8.91, 26.7], [1.67, 6.33, 26.7], [3.97, 10.25, 26.73], [2.4, 10.23, 24.48], [0.21, 8.94, 24.51], [0.2, 6.28, 24.53], [2.5, 7.6, 24.4], [4.02, 7.63, 21.46], [1.69, 8.9, 22.29], [1.55, 6.33, 22.23], [4.05, 10.27, 22.29], [2.4, 4.98, 33.29], [0.19, 3.66, 33.28], [0.19, 1.02, 33.28], [2.46, 2.34, 33.64], [4.01, 2.34, 31.14], [1.69, 3.61, 31.15], [1.69, 1.08, 31.15], [3.98, 4.98, 31.12], [2.36, 4.98, 28.93], [0.19, 3.67, 28.92], [0.2, 1.01, 28.92], [2.47, 2.34, 28.9], [4.05, 2.32, 26.69], [1.66, 3.64, 26.69], [1.68, 1.03, 26.71], [3.96, 4.98, 26.75], [2.34, 4.98, 24.56], [0.16, 3.69, 24.53], [0.16, 0.98, 24.41], [2.42, 2.37, 24.46], [4.06, 2.35, 22.33], [1.65, 3.59, 21.54], [1.71, 1.04, 22.34], [3.83, 4.98, 22.36], [2.4, 15.52, 33.29], [0.19, 14.2, 33.28], [0.19, 11.56, 33.28], [2.46, 12.89, 33.64], [4.01, 12.88, 31.14], [1.69, 14.15, 31.15], [1.69, 11.62, 31.15], [3.98, 15.52, 31.12], [2.36, 15.52, 28.93], [0.19, 14.21, 28.92], [0.2, 11.55, 28.92], [2.47, 12.88, 28.9], [4.05, 12.89, 26.71], [1.68, 14.18, 26.68], [1.69, 11.58, 26.66], [3.98, 15.52, 26.66], [2.39, 15.52, 24.48], [0.19, 14.24, 24.45], [0.19, 11.54, 24.54], [2.44, 12.85, 24.4], [4.13, 12.91, 22.36], [1.76, 14.23, 22.31], [1.81, 11.69, 21.57], [4.05, 15.54, 21.73]], "relaxed_positions_A": [[4.56, 2.62, 6.68], [0.0, 15.8, 7.78], [2.28, 1.31, 8.56], [4.56, 15.81, 10.49], [2.28, 1.32, 11.41], [0.0, 2.64, 12.34], [2.28, 1.32, 14.2], [4.57, 2.63, 15.12], [4.56, 15.81, 16.1], [4.59, 2.63, 17.94], [4.53, 0.01, 18.86], [2.23, 1.47, 19.83], [2.28, 6.58, 6.68], [2.28, 3.94, 7.78], [0.0, 5.26, 8.56], [2.28, 3.95, 10.49], [0.0, 5.27, 11.41], [2.28, 6.59, 12.34], [0.0, 5.27, 14.2], [2.29, 6.6, 15.1], [2.29, 3.96, 16.04], [2.34, 6.63, 17.89], [2.37, 4.01, 18.73], [0.16, 5.34, 19.69], [4.56, 10.53, 6.68], [0.0, 7.9, 7.78], [2.28, 9.22, 8.56], [4.56, 7.9, 10.49], [2.28, 9.22, 11.41], [0.0, 10.54, 12.34], [2.28, 9.22, 14.2], [0.01, 10.55, 15.12], [0.02, 7.92, 16.03], [0.04, 10.54, 17.94], [0.03, 7.93, 18.74], [2.3, 9.18, 19.8], [2.28, 14.48, 6.68], [2.28, 11.85, 7.78], [0.0, 13.17, 8.56], [2.28, 11.86, 10.49], [0.0, 13.18, 11.41], [2.28, 14.49, 12.34], [0.0, 13.18, 14.2], [2.28, 14.5, 15.14], [2.3, 11.88, 16.08], [2.27, 14.51, 18.02], [2.35, 11.83, 18.8], [0.08, 13.1, 19.83], [2.37, 10.24, 33.35], [0.16, 8.92, 33.34], [0.17, 6.28, 33.34], [2.44, 7.6, 33.7], [3.99, 7.6, 31.2], [1.67, 8.87, 31.21], [1.67, 6.34, 31.21], [3.96, 10.24, 31.18], [2.34, 10.24, 28.99], [0.17, 8.93, 28.98], [0.17, 6.27, 28.98], [2.44, 7.6, 28.96], [4.03, 7.61, 26.68], [1.65, 8.9, 26.73], [1.64, 6.32, 26.74], [3.94, 10.23, 26.78], [2.37, 10.21, 24.49], [0.19, 8.94, 24.52], [0.17, 6.26, 24.53], [2.47, 7.59, 24.4], [3.96, 7.63, 21.5], [1.66, 8.87, 22.27], [1.49, 6.29, 22.23], [4.04, 10.28, 22.3], [2.37, 4.97, 33.35], [0.16, 3.65, 33.34], [0.17, 1.01, 33.34], [2.44, 2.33, 33.7], [3.99, 2.33, 31.2], [1.67, 3.6, 31.21], [1.67, 1.07, 31.21], [3.96, 4.97, 31.18], [2.34, 4.97, 28.99], [0.17, 3.66, 28.98], [0.17, 1.0, 28.98], [2.44, 2.33, 28.96], [4.02, 2.32, 26.73], [1.63, 3.62, 26.72], [1.65, 1.03, 26.74], [3.94, 4.96, 26.8], [2.31, 4.98, 24.61], [0.13, 3.68, 24.54], [0.13, 0.98, 24.42], [2.39, 2.36, 24.47], [4.04, 2.34, 22.34], [1.62, 3.57, 21.58], [1.67, 1.03, 22.33], [3.76, 4.96, 22.36], [2.37, 15.51, 33.35], [0.16, 14.19, 33.34], [0.17, 11.55, 33.34], [2.44, 12.87, 33.7], [3.99, 12.87, 31.2], [1.67, 14.14, 31.21], [1.67, 11.61, 31.21], [3.96, 15.51, 31.18], [2.34, 15.51, 28.99], [0.17, 14.2, 28.98], [0.17, 11.54, 28.98], [2.44, 12.87, 28.96], [4.03, 12.88, 26.74], [1.66, 14.17, 26.72], [1.66, 11.57, 26.68], [3.95, 15.51, 26.7], [2.34, 15.51, 24.51], [0.15, 14.22, 24.47], [0.14, 11.53, 24.58], [2.4, 12.83, 24.39], [4.12, 12.9, 22.35], [1.74, 14.23, 22.31], [1.81, 11.7, 21.58], [4.0, 15.53, 21.79]], "largest_force_eV_per_A": 0.018}, "run_times": ["structure search with the learned potential PET-MAD and D3 (120 atoms): 209 s on 16 vCPUs (AMD EPYC).", "r²SCAN+rVV10 relaxation of a slab in our DFT code, 3 runs (48 to 120 atoms): 89 to 656 s each on 16 vCPUs (AMD EPYC).", "r²SCAN+rVV10 single point of a slab in our DFT code, 3 runs (48 to 120 atoms): 65 to 369 s each on 16 vCPUs (AMD EPYC, Intel Xeon)."]}